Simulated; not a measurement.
{"material": "amorphous SiO₂/largely crystalline HfO₂ with an oxide layer of 75% Ti and 25% Be", "family": "dipole layers between amorphous silica and largely crystalline hafnia", "design": {"dopant": "Ti", "codopant": "Be", "share": 25}, "added_cations_1e14_per_cm2": {"Be": 1.81, "Ti": 5.44}, "method": "Learned potentials made this structure. NEP89 quenched the two films, and PET-MAD relaxed them, and then, with every mass set to 25 u, melted the middle of the stack at 5000 K, held it at 3200 K for 4.5 ps, cooled it to 1400 K in 9 ps and then to 100 K, and relaxed it. r²SCAN at 500 eV (PAW, Γ point, dipole correction) then relaxed it for up to 12 steps, towards 0.12 eV/Å. Atoms tagged 0 stayed where the potentials put them, and those tagged 2 moved as one body. The undoped stacks' and crystalline oxides' values were calculated beforehand in the DFT code, with the same PAW files. A threshold shift is the vacuum step of a blank, which is the same stack with a layer of HfO₂, less this stack's.", "check_against_measurements": "This method missed its check: for six elements, differences between mean shifts were 0.32 V off, where 0.25 was allowed and predicting no change gives 0.44. That supports a large change's direction, and not its size. The other quantities are unchecked. No measured shift was compared for Be. Measured with Ti alone, in other stacks: about +0.25 V for 1 nm of its oxide (Maeng et al., Applied Physics Letters 96, 082905, 2010).", "limits": "There is no silicon channel, gate metal or fixed charge, and the layer was put at the interface by hand. The potentials have no explicit long-range electrostatics. PET-MAD's energies favour large dipoles more than r²SCAN's do, so it probably exaggerates differences between layers. The slab's free faces can set its gap. The melt's height is fixed by an assumed volume for each oxide, which the added thickness mostly repeats.", "note": "This is one small glass. Its step scatters from glass to glass by 0.6 to 1.2 V, depending on the layer, so only the mean of many is a prediction. A state's shares are as the DFT code divides it among the atoms, and another division would give other shares.", "zero_of_the_shifts": "The blank only adds HfO₂ to HfO₂, which should shift nothing, yet its vacuum step lies 0.26 ± 0.05 V from that of the stack with no layer, for an unknown cause. So the zero of these shifts is unsure by about that much, and those from the blank were mostly more negative than the measured ones. This layer's mean shift is negative from the blank and positive from the stack with no layer, so the calculation doesn't show which way it moves a threshold.", "threshold_shift_of_all_cells_V": {"mean": -0.066, "standard_error": 0.066, "cells": 126, "mean_from_the_stack_with_no_layer": 0.199}, "r2SCAN": {"vacuum_step_hafnia_less_silica_eV": -1.568, "slab_gap_eV": 2.824, "highest_filled_state_shares": {"Si": 0.04, "O": 0.94, "Hf": 0.0, "Be": 0.01, "Ti": 0.0}, "lowest_empty_state_shares": {"Si": 0.01, "O": 0.19, "Hf": 0.01, "Be": 0.0, "Ti": 0.8}, "threshold_shift_V": -0.834, "largest_force_left_eV_per_angstrom": 0.077, "dopants": {"Be": {"effective_coordination_number": 3.45, "oxygen_bond_angstrom": 1.607, "share_of_its_oxygens_on_Si": 0.43, "share_of_its_oxygens_on_Hf": 0.43}, "Ti": {"effective_coordination_number": 4.1, "oxygen_bond_angstrom": 1.84, "share_of_its_oxygens_on_Si": 0.45, "share_of_its_oxygens_on_Hf": 0.36}}, "Si_O_Si_bridges": 41, "oxygens_on_one_Si": 14, "O_O_bonds": 0}, "structure_from_the_learned_potentials": {"cell_angstrom": [10.5, 10.5, 29.0], "elements": "Si O O O O O Si Si Si O O Si O O O O Si O Si O O Si Si O O O Si O O Si O O Si Si O Si O Si O O Si Si Si O O O O O Si O O O O O O O O O Si O O O Si O Si O Si O O O Si O Hf Hf Hf O O O O O O O O O O O O Hf Hf Hf O O Hf Hf Hf O Hf Hf O Hf Hf O O O O O Hf O O O Hf Hf O Hf O O O Hf O Hf O O O O O O O O Hf O O O O O O Hf Hf Hf O Hf O O O O O Be O O O O Ti O O O O Ti Ti O O O Ti O O Ti Ti Be", "tags": "1110001011101001010110000001010001111000110010010101001010110110100101012222112221122111111211222121212111221111211122122111122222122121222111221111111111111111111111", "positions_angstrom": [[7.946, 5.294, 11.595], [8.774, 5.316, 10.18], [7.133, 1.691, 10.358], [1.648, 9.165, 5.868], [3.771, 7.743, 5.49], [7.476, 1.032, 6.131], [2.865, 3.748, 12.768], [8.667, 5.42, 8.544], [4.967, 3.816, 15.259], [3.082, 5.159, 11.901], [9.186, 2.584, 12.042], [5.131, 8.196, 6.277], [0.105, 6.925, 14.111], [7.151, 5.95, 8.424], [3.136, 3.356, 7.434], [10.042, 7.388, 16.64], [9.757, 3.975, 6.522], [5.271, 7.057, 13.771], [4.71, 3.02, 7.406], [0.907, 6.35, 11.027], [3.254, 7.011, 10.109], [0.182, 9.459, 6.484], [2.316, 7.725, 6.186], [6.136, 0.165, 8.153], [9.752, 8.157, 6.147], [8.655, 4.036, 7.711], [6.038, 0.501, 6.594], [2.297, 0.305, 11.277], [9.465, 2.635, 5.717], [2.316, 5.721, 10.531], [4.958, 1.707, 6.468], [1.26, 6.576, 5.767], [10.224, 6.617, 6.332], [3.712, 0.911, 11.803], [8.707, 10.388, 14.248], [7.634, 2.369, 11.801], [6.404, 0.211, 15.454], [5.891, 5.716, 7.436], [1.317, 1.88, 8.735], [0.708, 3.971, 7.239], [5.814, 1.3, 9.482], [9.124, 6.179, 14.224], [0.189, 0.71, 8.894], [9.818, 6.382, 7.903], [0.338, 9.094, 12.023], [0.458, 9.828, 8.06], [9.933, 0.17, 5.768], [0.432, 1.023, 13.015], [9.016, 1.282, 6.485], [4.804, 4.869, 16.494], [6.062, 6.858, 6.261], [10.359, 0.481, 10.424], [9.345, 1.273, 8.105], [4.539, 5.926, 8.327], [4.763, 0.644, 10.572], [2.402, 7.455, 7.797], [6.641, 9.204, 13.134], [9.585, 5.311, 5.594], [0.748, 0.137, 11.722], [2.023, 4.467, 9.532], [4.741, 8.423, 7.848], [3.635, 2.533, 12.053], [6.718, 7.579, 13.208], [5.104, 2.772, 8.95], [7.119, 0.064, 13.955], [5.697, 9.625, 5.771], [1.774, 3.389, 8.304], [7.044, 6.678, 11.859], [5.662, 4.224, 6.836], [6.549, 3.675, 14.957], [3.788, 7.325, 8.604], [6.946, 1.39, 12.984], [4.424, 4.442, 23.07], [7.924, 9.695, 23.088], [6.173, 1.778, 21.973], [7.924, 0.663, 21.696], [4.437, 7.007, 17.845], [2.728, 6.745, 15.337], [6.175, 8.401, 23.457], [4.425, 3.19, 21.485], [7.927, 8.444, 21.503], [9.698, 7.636, 19.628], [8.293, 10.099, 18.225], [6.171, 5.59, 23.503], [6.17, 0.344, 23.509], [3.391, 10.318, 16.487], [6.075, 4.392, 19.458], [2.752, 5.735, 17.396], [4.361, 8.294, 19.394], [6.053, 5.798, 18.082], [6.132, 7.178, 19.87], [4.424, 0.662, 21.688], [9.43, 5.738, 17.696], [0.6, 3.524, 19.314], [4.423, 9.697, 23.085], [0.923, 0.664, 21.689], [0.923, 4.444, 23.075], [7.87, 3.207, 19.286], [4.426, 8.442, 21.501], [6.33, 0.517, 17.474], [7.922, 4.442, 23.073], [0.923, 5.41, 18.376], [2.674, 0.347, 23.506], [1.445, 2.376, 17.798], [6.318, 1.897, 19.879], [2.685, 1.987, 19.882], [2.675, 7.032, 21.982], [9.67, 3.15, 23.448], [9.644, 2.136, 19.768], [1.74, 1.53, 15.216], [4.498, 2.97, 19.431], [1.103, 8.385, 19.29], [9.677, 8.403, 23.459], [7.793, 8.464, 19.288], [9.324, 4.69, 19.534], [2.887, 9.675, 19.418], [7.924, 5.918, 21.69], [9.673, 1.781, 21.977], [0.604, 10.163, 18.425], [9.675, 7.034, 21.983], [2.675, 5.591, 23.503], [2.667, 7.175, 19.917], [1.878, 7.731, 17.495], [1.876, 4.403, 16.056], [5.905, 9.48, 18.736], [2.675, 3.151, 23.441], [0.919, 3.19, 21.491], [9.675, 0.346, 23.51], [2.674, 1.78, 21.971], [7.923, 3.191, 21.488], [3.399, 4.461, 18.769], [9.673, 5.591, 23.503], [0.925, 5.915, 21.689], [3.938, 0.286, 13.298], [0.924, 8.441, 21.501], [8.278, 3.275, 15.915], [0.924, 9.697, 23.084], [6.174, 7.033, 21.981], [6.172, 3.149, 23.442], [2.534, 0.685, 18.166], [7.696, 7.026, 17.897], [7.482, 2.132, 17.464], [4.425, 5.916, 21.684], [2.674, 8.403, 23.455], [9.911, 3.636, 17.255], [10.413, 2.631, 13.04], [4.546, 1.469, 18.041], [9.837, 0.98, 16.526], [0.842, 9.473, 15.129], [9.87, 2.675, 14.686], [10.302, 0.497, 14.85], [9.049, 5.388, 12.808], [3.914, 4.399, 14.007], [7.898, 7.237, 14.277], [7.04, 3.942, 11.754], [3.42, 0.836, 15.021], [0.854, 2.991, 16.092], [9.065, 5.222, 15.508], [4.351, 2.336, 15.434], [2.567, 7.635, 12.879], [1.021, 7.84, 15.803], [1.335, 3.526, 13.063], [7.634, 4.575, 17.487], [3.596, 6.447, 13.797], [0.856, 7.468, 12.446], [9.721, 0.148, 17.828]]}, "structure_after_r2SCAN": {"cell_angstrom": [10.5, 10.5, 29.0], "elements": "Si O O O O O Si Si Si O O Si O O O O Si O Si O O Si Si O O O Si O O Si O O Si Si O Si O Si O O Si Si Si O O O O O Si O O O O O O O O O Si O O O Si O Si O Si O O O Si O Hf Hf Hf O O O O O O O O O O O O Hf Hf Hf O O Hf Hf Hf O Hf Hf O Hf Hf O O O O O Hf O O O Hf Hf O Hf O O O Hf O Hf O O O O O O O O Hf O O O O O O Hf Hf Hf O Hf O O O O O Be O O O O Ti O O O O Ti Ti O O O Ti O O Ti Ti Be", "tags": "1110001011101001010110000001010001111000110010010101001010110110100101012222112221122111111211222121212111221111211122122111122222122121222111221111111111111111111111", "positions_angstrom": [[8.017, 5.105, 11.544], [8.835, 5.21, 10.143], [7.192, 1.6, 10.275], [1.648, 9.165, 5.868], [3.771, 7.743, 5.49], [7.476, 1.032, 6.131], [2.979, 3.549, 12.663], [8.667, 5.42, 8.544], [5.15, 3.442, 15.024], [3.208, 5.01, 11.84], [9.29, 2.444, 11.954], [5.131, 8.196, 6.277], [0.284, 6.658, 13.996], [7.151, 5.95, 8.424], [3.136, 3.356, 7.434], [10.425, 7.206, 16.629], [9.757, 3.975, 6.522], [5.479, 6.822, 13.806], [4.71, 3.02, 7.406], [0.992, 6.248, 11.131], [3.262, 6.978, 10.108], [0.182, 9.459, 6.484], [2.316, 7.725, 6.186], [6.136, 0.165, 8.153], [9.752, 8.157, 6.147], [8.655, 4.036, 7.711], [6.038, 0.501, 6.594], [2.338, 0.114, 10.992], [9.465, 2.635, 5.717], [2.372, 5.659, 10.538], [4.958, 1.707, 6.468], [1.26, 6.576, 5.767], [10.224, 6.617, 6.332], [3.731, 0.704, 11.601], [8.899, 10.116, 14.002], [7.74, 2.208, 11.717], [6.607, -0.105, 15.286], [5.891, 5.716, 7.436], [1.317, 1.88, 8.735], [0.708, 3.971, 7.239], [5.848, 1.279, 9.428], [9.292, 5.974, 14.093], [0.189, 0.71, 8.894], [9.818, 6.382, 7.903], [0.404, 8.946, 11.848], [0.458, 9.828, 8.06], [9.933, 0.17, 5.768], [0.618, 0.868, 12.844], [9.016, 1.282, 6.485], [4.952, 4.284, 16.416], [6.062, 6.858, 6.261], [10.312, 0.415, 10.389], [9.345, 1.273, 8.105], [4.539, 5.926, 8.327], [4.82, 0.51, 10.428], [2.402, 7.455, 7.797], [6.772, 8.985, 12.974], [9.585, 5.311, 5.594], [0.823, -0.025, 11.548], [2.034, 4.438, 9.534], [4.741, 8.423, 7.848], [3.654, 2.316, 11.893], [6.874, 7.381, 13.147], [5.104, 2.772, 8.95], [7.3, -0.18, 13.793], [5.697, 9.625, 5.771], [1.774, 3.389, 8.304], [7.131, 6.482, 11.801], [5.662, 4.224, 6.836], [6.743, 3.48, 14.725], [3.788, 7.325, 8.604], [7.099, 1.177, 12.877], [4.652, 3.872, 22.658], [8.152, 9.124, 22.676], [6.402, 1.207, 21.561], [8.152, 0.092, 21.284], [4.708, 6.523, 17.487], [2.864, 6.288, 15.081], [6.403, 7.83, 23.045], [4.653, 2.619, 21.073], [8.155, 7.873, 21.091], [9.839, 7.05, 19.282], [8.519, 9.738, 18.011], [6.4, 5.019, 23.09], [6.398, -0.227, 23.097], [3.506, 9.836, 16.168], [6.219, 3.899, 19.104], [2.994, 5.328, 17.2], [4.549, 7.844, 19.008], [6.324, 5.375, 17.793], [6.362, 6.683, 19.484], [4.652, 0.091, 21.276], [9.659, 5.458, 17.527], [0.884, 3.175, 18.966], [4.651, 9.126, 22.673], [1.151, 0.093, 21.277], [1.152, 3.873, 22.663], [8.158, 2.748, 18.942], [4.654, 7.871, 21.089], [6.58, 0.193, 17.318], [8.15, 3.871, 22.661], [1.123, 5.254, 18.107], [2.902, -0.224, 23.094], [1.64, 1.889, 17.525], [6.57, 1.35, 19.39], [2.984, 1.372, 19.523], [2.903, 6.462, 21.57], [9.898, 2.58, 23.036], [9.905, 1.668, 19.354], [1.963, 1.172, 14.949], [4.65, 2.525, 19.006], [1.269, 7.755, 18.854], [9.905, 7.832, 23.046], [7.979, 8.049, 18.935], [9.605, 4.25, 19.287], [3.07, 9.156, 19.111], [8.152, 5.347, 21.278], [9.901, 1.21, 21.565], [0.794, 9.621, 18.175], [9.903, 6.463, 21.571], [2.904, 5.02, 23.091], [2.924, 6.61, 19.492], [2.354, 7.432, 17.15], [2.153, 3.984, 15.895], [6.12, 9.019, 18.403], [2.903, 2.58, 23.029], [1.147, 2.62, 21.079], [9.903, -0.225, 23.098], [2.902, 1.209, 21.559], [8.151, 2.62, 21.076], [3.222, 3.876, 18.61], [9.902, 5.02, 23.091], [1.153, 5.344, 21.277], [3.988, -0.047, 13.012], [1.152, 7.87, 21.089], [8.48, 3.059, 15.645], [1.152, 9.126, 22.672], [6.402, 6.462, 21.569], [6.4, 2.578, 23.03], [2.671, 0.152, 17.864], [7.896, 6.684, 17.491], [7.812, 1.767, 17.078], [4.653, 5.345, 21.272], [2.902, 7.832, 23.043], [10.207, 3.33, 17.012], [10.553, 2.437, 12.915], [4.724, 1.053, 17.628], [10.196, 0.482, 16.298], [1.098, 9.074, 14.671], [10.056, 2.363, 14.538], [10.527, 0.123, 14.605], [9.123, 5.127, 12.743], [4.123, 4.126, 13.832], [8.111, 7.079, 14.168], [7.109, 3.762, 11.69], [3.613, 0.445, 14.767], [1.09, 2.606, 15.865], [9.274, 5.03, 15.386], [4.607, 1.938, 15.053], [2.838, 7.516, 12.777], [1.328, 7.545, 15.601], [1.447, 3.38, 12.978], [7.926, 4.197, 17.309], [3.813, 6.201, 13.585], [1.084, 7.446, 12.469], [9.958, -0.252, 17.633]]}, "run_times": ["melt and quench of 2 cells with the learned potential PET-MAD, 64 runs (166 atoms): 2,324 to 5,666 s each on 4 vCPUs (AMD EPYC, Intel Xeon).", "r²SCAN relaxation, 128 runs (166 atoms): 115 to 806 s each on 16 vCPUs (AMD EPYC, Intel Xeon).", "HSE06 single point, 4 runs (166 atoms): 637 to 804 s each on 16 vCPUs (AMD EPYC, Intel Xeon)."]}